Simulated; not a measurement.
{"formula": "Y2Zr8O19", "space_group": "P-4m2", "property": "surface energy and band edges", "of": {"face": "(1 0 0)", "terminations": ["YZr4O10, with YZr4O9 at 1.81 Å beneath it as cut", "YZr4O9, with YZr4O10 at 1.81 Å beneath it as cut"]}, "method": {"name": "r²SCAN on a slab", "program": "dft"}, "notes": ["The cut breaks 17.0 Zr–O (2.10 to 2.35 Å) and 3.2 Y–O (2.08 to 2.37 Å) bonds per nm², for the two new faces together.", "The slab's two sides differ, so its energy and stress are their means, and any pair of numbers is in the order of the terminations.", "The slab is bare and stoichiometric. A learned potential (PET-OMat) chose its cut.", "The remaining notes are on the crystal's structure and ground state.", "The gap in r²SCAN is typically 20 to 30% too narrow, by our tests."], "caution": "Some of these results are doubtful; see the notes after them.", "values": {"mean_surface_energy_J_per_m2": null, "ionisation_energy_eV": null, "electron_affinity_eV": null}, "structure": {"cell": {"a": 3.623, "c": 26.03}, "sites": [["Y", "2g", 0, 0.5, 0.4415], ["Zr", "2g", 0, 0.5, 0.0488], ["Zr", "2g", 0, 0.5, 0.2454], ["Zr", "2g", 0, 0.5, 0.6555], ["Zr", "2g", 0, 0.5, 0.8532], ["O", "1a", 0, 0, 0], ["O", "1b", 0.5, 0.5, 0], ["O", "1c", 0.5, 0.5, 0.5], ["O", "2e", 0, 0, 0.1017], ["O", "2e", 0, 0, 0.2028], ["O", "2e", 0, 0, 0.3031], ["O", "2e", 0, 0, 0.4022], ["O", "2f", 0.5, 0.5, 0.0942], ["O", "2f", 0.5, 0.5, 0.1898], ["O", "2f", 0.5, 0.5, 0.287], ["O", "2f", 0.5, 0.5, 0.3855]], "relaxed_in": "r²SCAN", "starting_structure": "a calculated one from the Alexandria database", "slab": {"atoms": 145, "thickness_A": 18.1, "surface_cell": {"a": 3.62, "b": 26.03, "gamma": 90.0}}}, "ground_state": {"method": "r²SCAN", "program": "dft", "energy_above_hull_meV_per_atom": 103, "magnetic_order": "none"}, "notes_on_the_results": {"notes": ["As cut, the slab has an electric field inside, from a polar cut or from charge that passes between its sides, and it wasn't relaxed. Another termination of this face needn't have one. Such a field tilts a slab's levels, and makes its energy depend on its thickness. So its figures are unreliable, and none is given as a value."], "on_the_method": {"known_error": "None applies, since it gives no value."}}, "run_times": {"this_property": ["The learned potential PET-OMat, first guess at the structure, which DFT may not use (29 atoms): 10 s on 4 vCPUs (AMD EPYC).", "The learned potential PET-OMat, screening and relaxations of candidate slabs, 6 runs: from 2.0 min (at most 128 atoms, 1 face) to 11 min (at most 200 atoms, 6 faces) on 16 vCPUs (AMD EPYC), summing to 31 min.", "r²SCAN single point, 18 runs: from 17 s (58 atoms, 36 k-points, cell with vacuum) to 14 min (145 atoms, 45 k-points, cell with vacuum) on 16 vCPUs, summing to 64 min.", "r²SCAN single point, 9 runs (29 atoms): from 9 s (16 k-points, cell with vacuum) to 44 s (36 k-points, cell with vacuum) on 4 vCPUs, summing to 3.5 min.", "r²SCAN relaxation in a fixed cell, 4 runs (25 k-points, cell with vacuum): from 18 s (58 atoms, 5 steps) to 38 s (29 atoms, 6 steps) on 16 vCPUs, summing to 1.9 min.", "r²SCAN single point with band energies, 2 runs (58 atoms, 36 k-points, bands at 39 k-points, cell with vacuum): 33 to 34 s each on 16 vCPUs (AMD EPYC).", "r²SCAN single point with band energies, 2 runs (29 atoms, bands at 1 k-point): 19 s (32 k-points) and 21 s (49 k-points) on 4 vCPUs (Intel Xeon).", "HSE06 single point with band energies (29 atoms, 49 k-points, bands at 4 k-points): 81 s on 16 vCPUs (Intel Xeon).", "HSE06 single point, 2 runs (29 atoms, 16 k-points, cell with vacuum): 28 to 51 s each on 16 vCPUs.", "Together these used 27 vCPU-hours.", "These runs were for 7 cuts of its faces together."]}}